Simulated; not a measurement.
{"formula": "Ag8SF6", "space_group": "R-3", "property": "elastic stiffness", "method": {"name": "r²SCAN, from the stresses under strains of about 1% with the atoms relaxed, at 0 K", "program": "dft", "known_error": "In our tests of r²SCAN on semiconductors and insulators without moments, the bulk modulus was typically 6% from the measured one (167 crystals), and the shear modulus 4%, mostly too high (57)."}, "notes": ["The constants are the independent ones, in Voigt's notation, with x along a and y in the plane of a and b.", "The first three moduli are a polycrystal's, as Hill's means of Reuss's and Voigt's bounds, and they give the sound speeds and the Debye temperature. The hydrostatic bulk modulus is a single crystal's, in the limit of zero pressure. The minimum conductivity is Cahill's estimate of what vibrations alone would carry in the same solid fully disordered, at high temperature, and isn't the crystal's.", "An elastically stable crystal can still have unstable vibrations.", "The remaining notes are on the crystal's structure and ground state.", "r²SCAN puts Cu's and Ag's filled d levels too high, so such a compound's gap is typically 1 to 2 eV too narrow, and can close."], "caution": "Some of these results are doubtful; see the notes after them.", "values": {"bulk_modulus_GPa": 72.4, "shear_modulus_GPa": 5.1, "young_modulus_GPa": 15.0, "poisson_ratio": 0.47, "elastically_stable": true, "elastic_constants_GPa": {"C11": 81.6, "C12": 70.2, "C13": 67.2, "C33": 80.1, "C44": 6.0, "C14": -1.2, "C15": -3.3}, "density_g_per_cm3": 7.02, "hydrostatic_bulk_modulus_GPa": 72.4, "bulk_modulus_bounds_GPa": [72.4, 72.5], "shear_modulus_bounds_GPa": [4.1, 6.1], "universal_anisotropy_index": 2.5, "bulk_over_shear_modulus": 14.2, "young_moduli_along_x_y_z_GPa": [12.3, 12.3, 20.6], "linear_compressibilities_along_x_y_z_per_TPa": [4.12, 4.12, 5.56], "longitudinal_sound_speed_km_per_s": 3.36, "transverse_sound_speed_km_per_s": 0.85, "mean_sound_speed_km_per_s": 0.97, "debye_temperature_K": 115, "minimum_lattice_thermal_conductivity_W_per_m_K": 0.45}, "structure": {"cell": {"a": 9.151, "c": 9.879}, "sites": [["Ag", "6c", 0, 0, 0.3502], ["Ag", "18f", 0.0204, 0.2249, 0.1441], ["S", "3a", 0, 0, 0], ["F", "18f", 0.0227, 0.2583, 0.6162]], "relaxed_in": "r²SCAN", "starting_structure": "a calculated one from the Alexandria database"}, "ground_state": {"method": "r²SCAN", "program": "dft", "energy_above_hull_meV_per_atom": 11, "magnetic_order": "none"}, "notes_on_the_results": {"notes": ["The crystal is so anisotropic that its polycrystal's shear modulus, and what follows from that, is only a rough guide."]}, "run_times": {"this_property": ["r²SCAN relaxation in a fixed cell for the elastic constants, 3 runs (15 atoms, 11×11×11 k-mesh): from 13 s (2 steps) to 72 s (5 steps) on one H100 GPU, summing to 2.6 min.", "r²SCAN relaxation in a fixed cell for the elastic constants, 2 runs (15 atoms, 11×11×11 k-mesh, 5 steps): 4.6 to 10 min each on 16 vCPUs.", "r²SCAN single point for the elastic constants (15 atoms, 11×11×11 k-mesh): 19 s on 16 vCPUs (AMD EPYC).", "Together these used 4.1 vCPU-hours and 2.6 min of an H100."]}}